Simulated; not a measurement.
{"material": "amorphous SiO₂/largely crystalline HfO₂ with an oxide layer of 75% Nb and 25% Lu", "family": "dipole layers between amorphous silica and largely crystalline hafnia", "design": {"dopant": "Lu", "codopant": "Nb", "share": 75}, "added_cations_1e14_per_cm2": {"Lu": 1.81, "Nb": 5.44}, "method": "Learned potentials made this structure. NEP89 quenched the two films, and PET-MAD relaxed them, and then, with every mass set to 25 u, melted the middle of the stack at 5000 K, held it at 3200 K for 4.5 ps, cooled it to 1400 K in 9 ps and then to 100 K, and relaxed it. r²SCAN at 500 eV (PAW, Γ point, dipole correction) then relaxed it for up to 12 steps, towards 0.12 eV/Å. Atoms tagged 0 stayed where the potentials put them, and those tagged 2 moved as one body. The undoped stacks' and crystalline oxides' values were calculated beforehand in the DFT code, with the same PAW files. A threshold shift is the vacuum step of a blank, which is the same stack with a layer of HfO₂, less this stack's.", "check_against_measurements": "This method missed its check: for six elements, differences between mean shifts were 0.32 V off, where 0.25 was allowed and predicting no change gives 0.44. That supports a large change's direction, and not its size. The other quantities are unchecked. No measured shift was compared for Lu. No measured shift was compared for Nb.", "limits": "There is no silicon channel, gate metal or fixed charge, and the layer was put at the interface by hand. The potentials have no explicit long-range electrostatics. PET-MAD's energies favour large dipoles more than r²SCAN's do, so it probably exaggerates differences between layers. The slab's free faces can set its gap. The melt's height is fixed by an assumed volume for each oxide, which the added thickness mostly repeats.", "note": "This is one small glass. Its step scatters from glass to glass by 0.6 to 1.2 V, depending on the layer, so only the mean of many is a prediction. A state's shares are as the DFT code divides it among the atoms, and another division would give other shares.", "zero_of_the_shifts": "The blank only adds HfO₂ to HfO₂, which should shift nothing, yet its vacuum step lies 0.26 ± 0.05 V from that of the stack with no layer, for an unknown cause. So the zero of these shifts is unsure by about that much, and those from the blank were mostly more negative than the measured ones. This layer's mean shift is negative from the blank and positive from the stack with no layer, so the calculation doesn't show which way it moves a threshold.", "threshold_shift_of_all_cells_V": {"mean": -0.07, "standard_error": 0.066, "cells": 128, "mean_from_the_stack_with_no_layer": 0.194}, "r2SCAN": {"vacuum_step_hafnia_less_silica_eV": -1.25, "slab_gap_eV": 3.513, "highest_filled_state_shares": {"Si": 0.03, "O": 0.97, "Hf": 0.0, "Nb": 0.0, "Lu": 0.0}, "lowest_empty_state_shares": {"Si": 0.0, "O": 0.35, "Hf": 0.12, "Nb": 0.52, "Lu": 0.0}, "threshold_shift_V": 0.854, "largest_force_left_eV_per_angstrom": 0.111, "dopants": {"Lu": {"effective_coordination_number": 5.86, "oxygen_bond_angstrom": 2.24, "share_of_its_oxygens_on_Si": 0.25, "share_of_its_oxygens_on_Hf": 0.58}, "Nb": {"effective_coordination_number": 4.79, "oxygen_bond_angstrom": 1.93, "share_of_its_oxygens_on_Si": 0.24, "share_of_its_oxygens_on_Hf": 0.66}}, "Si_O_Si_bridges": 41, "oxygens_on_one_Si": 14, "O_O_bonds": 0}, "structure_from_the_learned_potentials": {"cell_angstrom": [10.5, 10.5, 31.0], "elements": "Si O O Si Si Si Si O O Si Si O Si O O O O O O Si O O Si O O O O Si O Si O Si O O O O O O Si O O O Si O Si O Si Si O Si O Si Si O O Si O O O O O O O Si O Si O O O O O O O O O O Hf O O O O O O Hf Hf O Hf Hf Hf Hf O Hf O O Hf Hf Hf O O O O O O Hf Hf O O O O O O O Hf O O Hf O O O O O Hf O Hf O O O O O O O Hf O Hf O Hf Hf O O O Hf O Hf Hf O O Nb O O O O O O O Nb Nb O O O O Lu Nb O Nb Lu O Nb O O O", "tags": "11100111110010101000110110011010100010101011100001110010100110110111010111121121121111111211121121112122112111212211122121112212122112112111221111111111111111111111111111", "positions_angstrom": [[5.057, 3.082, 14.332], [3.262, 5.246, 10.413], [3.409, 9.055, 12.288], [3.596, 3.694, 6.783], [5.059, 10.08, 8.603], [6.648, 7.503, 15.916], [2.702, 5.589, 11.889], [8.498, 3.911, 10.586], [0.571, 1.554, 13.805], [1.881, 8.471, 12.375], [6.963, 6.134, 8.37], [6.933, 4.547, 8.661], [9.8, 9.809, 11.174], [4.485, 0.013, 5.392], [5.388, 3.167, 12.737], [4.47, 0.942, 7.907], [3.904, 4.701, 17.763], [0.477, 1.61, 8.05], [4.698, 9.013, 7.455], [1.615, 8.083, 7.242], [8.85, 2.792, 13.205], [9.969, 5.875, 9.62], [4.222, 6.594, 6.736], [9.887, 5.091, 12.35], [6.0, 7.137, 14.48], [10.227, 4.294, 7.392], [6.672, 10.283, 8.769], [4.768, 9.598, 11.535], [6.015, 2.053, 15.143], [5.058, 1.201, 6.39], [1.773, 2.715, 16.209], [3.952, 9.093, 5.991], [9.971, 0.141, 9.833], [4.401, 7.62, 5.455], [2.312, 8.982, 6.033], [0.42, 6.954, 7.169], [1.834, 6.939, 11.849], [8.428, 6.353, 7.668], [3.052, 3.824, 9.657], [5.656, 6.439, 7.478], [9.279, 0.34, 12.274], [4.059, 3.789, 8.33], [4.996, 2.279, 11.415], [3.571, 2.666, 10.694], [7.382, 3.316, 9.602], [4.502, 2.638, 5.939], [7.608, 0.792, 7.87], [0.862, 3.185, 7.867], [8.03, 2.126, 8.742], [7.318, 7.788, 10.914], [5.544, 0.149, 19.38], [9.113, 5.37, 10.943], [9.959, 5.845, 7.908], [2.048, 3.235, 6.767], [8.64, 8.719, 10.945], [10.395, 0.1, 8.304], [6.813, 7.324, 9.455], [1.39, 3.783, 9.294], [3.802, 5.15, 6.134], [4.352, 9.602, 9.948], [5.01, 0.702, 11.77], [8.996, 0.065, 7.441], [2.019, 4.295, 12.532], [9.499, 1.332, 13.507], [0.916, 9.347, 8.043], [9.328, 4.28, 13.649], [6.136, 2.652, 10.353], [6.059, 8.569, 11.608], [6.688, 1.162, 6.554], [0.78, 9.244, 11.497], [2.917, 7.122, 7.651], [8.268, 5.013, 14.6], [4.006, 0.027, 21.718], [1.459, 3.754, 21.144], [1.331, 0.713, 21.47], [6.857, 0.301, 25.608], [8.046, 7.238, 19.817], [5.044, 10.296, 16.547], [8.787, 6.078, 23.967], [9.178, 10.154, 21.158], [10.089, 9.176, 18.807], [10.051, 4.037, 23.226], [3.768, 1.813, 17.862], [0.106, 0.388, 19.776], [9.215, 5.17, 16.388], [7.944, 3.952, 17.51], [2.982, 9.431, 20.518], [5.023, 6.864, 20.889], [0.344, 2.398, 22.276], [5.385, 5.878, 24.477], [3.562, 7.83, 22.002], [5.704, 2.292, 22.601], [10.05, 9.086, 16.119], [3.698, 9.469, 24.435], [7.218, 10.385, 20.659], [10.462, 5.969, 22.66], [7.724, 7.656, 23.261], [4.195, 2.687, 21.263], [6.99, 2.014, 20.917], [2.16, 0.08, 19.03], [6.769, 4.879, 25.451], [7.319, 8.986, 16.044], [0.489, 7.578, 23.731], [5.617, 9.92, 24.417], [0.674, 7.456, 19.162], [6.74, 8.404, 21.336], [7.531, 2.744, 23.518], [6.12, 6.288, 22.611], [5.877, 3.004, 18.672], [4.104, 8.163, 19.459], [2.109, 2.541, 23.352], [10.479, 4.144, 17.675], [2.861, 0.612, 23.18], [6.183, 7.948, 24.587], [8.472, 0.83, 19.143], [1.961, 4.632, 17.0], [1.848, 8.063, 17.629], [6.503, 0.333, 22.8], [4.743, 4.164, 23.454], [3.982, 6.024, 12.864], [3.631, 6.609, 24.979], [3.061, 4.164, 22.381], [3.949, 5.164, 20.685], [8.723, 9.924, 17.484], [8.666, 9.335, 23.878], [10.01, 0.869, 23.322], [0.381, 6.005, 20.695], [9.022, 2.465, 25.557], [0.065, 0.949, 17.709], [1.958, 5.704, 22.945], [4.578, 1.355, 24.004], [8.02, 2.868, 19.317], [1.625, 5.69, 18.719], [8.299, 0.993, 24.438], [2.209, 10.178, 16.231], [10.33, 9.355, 22.639], [8.424, 4.12, 24.652], [1.109, 8.669, 20.84], [1.928, 3.152, 18.774], [9.122, 7.454, 21.712], [2.581, 7.736, 23.735], [1.576, 9.668, 23.483], [3.842, 3.44, 19.34], [1.754, 3.141, 14.12], [7.659, 6.463, 16.612], [10.063, 2.379, 20.272], [0.352, 4.358, 19.612], [5.289, 4.516, 15.166], [8.91, 4.503, 20.061], [2.736, 5.035, 15.173], [3.582, 2.468, 14.355], [0.477, 6.409, 16.107], [9.443, 6.668, 18.523], [6.416, 6.162, 19.499], [1.081, 8.18, 15.758], [5.552, 1.086, 17.834], [7.304, 0.921, 17.067], [5.327, 7.107, 16.855], [0.02, 4.144, 14.797], [3.224, 7.642, 15.398], [6.053, 4.994, 17.402], [6.695, 0.247, 15.045], [7.556, 8.923, 18.897], [1.893, 1.135, 17.265], [3.873, 8.612, 17.262], [5.817, 9.956, 13.796], [4.256, 6.234, 14.666], [1.271, 8.488, 13.895], [7.904, 6.361, 11.459], [8.542, 0.644, 14.658]]}, "structure_after_r2SCAN": {"cell_angstrom": [10.5, 10.5, 31.0], "elements": "Si O O Si Si Si Si O O Si Si O Si O O O O O O Si O O Si O O O O Si O Si O Si O O O O O O Si O O O Si O Si O Si Si O Si O Si Si O O Si O O O O O O O Si O Si O O O O O O O O O O Hf O O O O O O Hf Hf O Hf Hf Hf Hf O Hf O O Hf Hf Hf O O O O O O Hf Hf O O O O O O O Hf O O Hf O O O O O Hf O Hf O O O O O O O Hf O Hf O Hf Hf O O O Hf O Hf Hf O O Nb O O O O O O O Nb Nb O O O O Lu Nb O Nb Lu O Nb O O O", "tags": "11100111110010101000110110011010100010101011100001110010100110110111010111121121121111111211121121112122112111212211122121112212122112112111221111111111111111111111111111", "positions_angstrom": [[5.268, 3.067, 14.352], [3.316, 5.207, 10.445], [3.441, 9.075, 12.304], [3.596, 3.694, 6.783], [5.059, 10.08, 8.603], [6.938, 7.557, 16.075], [2.828, 5.582, 11.938], [8.476, 3.922, 10.618], [0.795, 1.552, 13.821], [1.942, 8.437, 12.431], [6.963, 6.134, 8.37], [6.933, 4.547, 8.661], [9.834, 9.812, 11.221], [4.485, 0.013, 5.392], [5.472, 3.154, 12.731], [4.47, 0.942, 7.907], [4.201, 4.727, 17.865], [0.477, 1.61, 8.05], [4.698, 9.013, 7.455], [1.615, 8.083, 7.242], [9.045, 2.786, 13.288], [9.968, 5.868, 9.622], [4.222, 6.594, 6.736], [9.972, 5.078, 12.342], [6.199, 7.167, 14.683], [10.227, 4.294, 7.392], [6.672, 10.283, 8.769], [4.777, 9.594, 11.512], [6.297, 2.078, 15.131], [5.058, 1.201, 6.39], [2.017, 2.752, 16.306], [3.952, 9.093, 5.991], [10.038, 0.106, 9.856], [4.401, 7.62, 5.455], [2.312, 8.982, 6.033], [0.42, 6.954, 7.169], [1.932, 6.914, 11.879], [8.428, 6.353, 7.668], [3.062, 3.799, 9.668], [5.656, 6.439, 7.478], [9.394, 0.368, 12.336], [4.059, 3.789, 8.33], [5.026, 2.259, 11.426], [3.588, 2.635, 10.708], [7.383, 3.318, 9.604], [4.502, 2.638, 5.939], [7.608, 0.792, 7.87], [0.862, 3.185, 7.867], [8.03, 2.126, 8.742], [7.342, 7.794, 10.942], [5.896, 0.218, 19.473], [9.14, 5.366, 10.965], [9.959, 5.845, 7.908], [2.048, 3.235, 6.767], [8.619, 8.782, 10.989], [10.395, 0.1, 8.304], [6.841, 7.298, 9.487], [1.39, 3.783, 9.294], [3.802, 5.15, 6.134], [4.34, 9.616, 9.942], [5.045, 0.681, 11.813], [8.996, 0.065, 7.441], [2.188, 4.297, 12.637], [9.712, 1.331, 13.574], [0.916, 9.347, 8.043], [9.513, 4.284, 13.69], [6.139, 2.628, 10.336], [6.044, 8.546, 11.608], [6.688, 1.162, 6.554], [0.768, 9.173, 11.614], [2.917, 7.122, 7.651], [8.485, 5.022, 14.673], [4.346, 0.073, 21.839], [1.817, 3.796, 21.251], [1.673, 0.762, 21.594], [7.205, 0.355, 25.733], [8.356, 7.292, 19.951], [5.363, 10.351, 16.637], [9.135, 6.131, 24.093], [9.509, 10.207, 21.29], [10.409, 9.222, 18.937], [10.399, 4.091, 23.351], [4.065, 1.85, 17.962], [0.442, 0.424, 19.896], [9.483, 5.147, 16.445], [8.219, 3.999, 17.613], [3.307, 9.476, 20.65], [5.343, 6.9, 21.01], [0.691, 2.45, 22.394], [5.733, 5.931, 24.602], [3.904, 7.883, 22.127], [6.042, 2.356, 22.726], [10.376, 9.074, 16.281], [4.045, 9.522, 24.561], [7.557, 10.432, 20.776], [10.807, 6.021, 22.792], [8.072, 7.709, 23.386], [4.529, 2.736, 21.385], [7.321, 2.07, 21.031], [2.493, 0.109, 19.142], [7.117, 4.932, 25.576], [7.63, 9.033, 16.169], [0.837, 7.632, 23.856], [5.965, 9.974, 24.542], [0.99, 7.501, 19.292], [7.077, 8.453, 21.451], [7.879, 2.798, 23.643], [6.45, 6.343, 22.727], [6.165, 3.06, 18.801], [4.423, 8.215, 19.59], [2.457, 2.594, 23.477], [10.768, 4.179, 17.794], [3.209, 0.666, 23.305], [6.531, 8.002, 24.713], [8.818, 0.872, 19.265], [2.253, 4.662, 17.11], [2.15, 8.082, 17.749], [6.85, 0.387, 22.925], [5.091, 4.218, 23.579], [4.133, 6.056, 12.877], [3.979, 6.663, 25.104], [3.394, 4.213, 22.51], [4.277, 5.21, 20.802], [9.051, 9.985, 17.598], [9.014, 9.388, 24.004], [10.358, 0.923, 23.448], [0.709, 6.034, 20.825], [9.37, 2.518, 25.682], [0.386, 0.982, 17.828], [2.306, 5.757, 23.07], [4.926, 1.409, 24.129], [8.333, 2.892, 19.425], [1.928, 5.716, 18.839], [8.647, 1.047, 24.563], [2.512, 10.205, 16.332], [10.679, 9.412, 22.765], [8.771, 4.174, 24.778], [1.429, 8.72, 20.965], [2.224, 3.166, 18.881], [9.457, 7.497, 21.84], [2.929, 7.79, 23.86], [1.924, 9.721, 23.609], [4.129, 3.47, 19.462], [1.967, 3.12, 14.211], [7.989, 6.498, 16.69], [10.39, 2.424, 20.411], [0.657, 4.395, 19.724], [5.508, 4.528, 15.141], [9.221, 4.524, 20.167], [2.977, 5.051, 15.246], [3.8, 2.441, 14.468], [0.775, 6.381, 16.237], [9.762, 6.715, 18.688], [6.738, 6.195, 19.62], [1.385, 8.148, 15.881], [5.872, 1.154, 17.927], [7.623, 1.021, 17.202], [5.707, 7.229, 17.126], [0.234, 4.154, 14.821], [3.524, 7.615, 15.555], [6.346, 5.088, 17.576], [6.994, 0.274, 15.134], [7.9, 8.979, 19.027], [2.211, 1.165, 17.365], [4.179, 8.67, 17.385], [6.248, 9.996, 13.817], [4.476, 6.204, 14.675], [1.488, 8.402, 14.0], [7.969, 6.391, 11.509], [8.871, 0.658, 14.816]]}, "run_times": ["melt and quench of 2 cells with the learned potential PET-MAD, 64 runs (170 atoms): 2,197 to 5,024 s each on 4 vCPUs (AMD EPYC, Intel Xeon).", "r²SCAN relaxation, 128 runs (170 atoms): 110 to 1,292 s each on 16 vCPUs (AMD EPYC, Intel Xeon).", "HSE06 single point, 4 runs (170 atoms): 473 to 808 s each on 16 vCPUs (AMD EPYC, Intel Xeon)."]}